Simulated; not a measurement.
{"formula": "Gd2SiCl2", "space_group": "P-3m1", "property": "magnetic ground state among collinear orders", "method": {"name": "r²SCAN+rVV10", "program": "dft", "known_error": "On compounds whose moments are Gd's in our tests, it told rightly whether a magnet has a net moment or is an antiferromagnet in 74 of 88, and gave a net moment to 14 of the 68 antiferromagnets. Its competing phases and elements may have used any of our builds. Put on one zero, their energies agreed within 0.13 meV per atom in nine of ten, but about one magnetic run in fifty ended in another state."}, "notes": ["The moments are spins alone, and a site's is that within a sphere whose radius is about 0.4 of its atom's shortest bond."], "caution": "Some of these results are doubtful; see the notes after them.", "structure": {"cell": {"a": 4.102, "c": 9.154}, "sites": [["Gd", "2d", "1/3", "2/3", 0.1788], ["Si", "1a", 0, 0, 0], ["Cl", "2d", "1/3", "2/3", 0.6517]], "relaxed_in": "r²SCAN+rVV10", "starting_structure": "a calculated one from the Open Quantum Materials Database"}, "values": {"magnetic_order": "antiferromagnetic", "kind_of_order_is_decided_in_this_method": true, "net_moment_μB_per_formula_unit": 0.0, "site_moments_μB": {"Gd": [7.03, -7.03]}, "list_of_orders": [{"order": "the ground state's order (spins opposed in 1/3 of the Gd–Gd pairs at 4.05 Å and 1/3 at 6.34 Å)", "energy_meV_per_magnetic_atom": -13.6}, {"order": "spins opposed in 1/3 of the Gd–Gd pairs at 4.05 Å and 2/3 at 6.34 Å", "energy_meV_per_magnetic_atom": -13.6}, {"order": "spins opposed in all of the Gd–Gd pairs at 4.05 Å and none at 6.34 Å", "energy_meV_per_magnetic_atom": -13.1}, {"order": "spins opposed in all of the Gd–Gd pairs at 4.05 Å and all at 6.34 Å", "energy_meV_per_magnetic_atom": -12.4}, {"order": "parallel spins", "energy_meV_per_magnetic_atom": 0}]}, "ground_state": {"method": "r²SCAN+rVV10", "program": "dft", "energy_above_hull_meV_per_atom": 10}, "notes_on_the_results": {"notes": ["By their coarse meshes of k-points, the list's energies can be several meV off.", "Spins are opposed in 1/3 of the Gd–Gd pairs at 4.04 Å and in 2/3 at 4.10 Å. The spins form (100) layers 1.2 to 2.4 Å apart, two up and two down.", "This is the lowest state found from 13 collinear starts. The list's distances and energies, per Gd, are from rougher runs with fewer k-points, on the structure relaxed from parallel spins. With the two compared states relaxed and with the full k-points, this state lies 13.5 meV per Gd below parallel spins. The list leaves out further states, from −6.2 up.", "In r²SCAN+rVV10, a gap as narrow as this crystal's is often half the real one, or less."]}}